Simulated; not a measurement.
{"formula": "GaSb", "space_group": "F-43m", "property": "relaxed structure and ground state", "method": {"name": "r²SCANh", "program": "dft", "in_general": "The crystal is relaxed with density functional theory in a plane-wave PAW code, using r²SCANh, a hybrid of r²SCAN with a tenth of exact exchange, with spin. DFT starts from a learned potential's guess (PET-MAD or PET-OMat) where that lies near the starting structure, and from the starting structure too where the guess goes far. A few collinear magnetic orders are tried wherever a moment survives, and the relaxation keeps the starting symmetry unless such an order lowers it. All this is at 0 K, for perfectly ordered crystals, without zero-point energy, spin–orbit coupling, a Hubbard U or long-range dispersion forces. Here r²SCAN relaxes each crystal first and searches its magnetic orders. r²SCANh then relaxes it again on a coarser k-mesh, and its energy is corrected to the usual mesh by the change that r²SCAN shows between the two. That leaves an error of about 2 meV per atom in an insulator, and up to 20 in a metal. Where both functionals give a crystal no moments and a gap of over 0.15 eV, and r²SCAN shows that the coarser mesh displaces its structure, that is corrected in the same way."}, "structure": {"cell": {"a": 6.117}, "sites": [["Ga", "4a", 0, 0, 0], ["Sb", "4c", 0.25, 0.25, 0.25]], "relaxed_in": "r²SCANh", "starting_structure": "a calculated one from the Materials Project", "before_relaxation": {"space_group": "F-43m", "cell": {"a": 6.137}, "sites": [["Ga", "4a", 0, 0, 0], ["Sb", "4c", 0.25, 0.25, 0.25]]}}, "values": {"volume_Å3_per_atom": 28.61, "density_g_per_cm3": 5.56, "formation_energy_eV_per_atom": -0.269, "band_gap_eV": 0.9, "least_direct_gap_eV": 0.9, "magnetic_order": "none"}, "notes_on_the_results": {"notes": ["Relaxed GaSb: space group F-43m, 2 atoms in the primitive cell, 28.61 Å³ per atom, 5.56 g/cm³", "Neighbours: Ga has 4 Sb at 2.65 Å [tetrahedron]. Sb has 4 Ga at 2.65 Å [tetrahedron].", "Formation energy: −0.269 eV per atom, from α-Ga (space group Cmce) and rhombohedral Sb (space group R-3m).", "Magnetism: no moments.", "r²SCAN had relaxed the crystal to 28.81 Å³ per atom.", "Band gap (r²SCANh): 0.90 eV, direct, at Γ. On this structure r²SCAN's gap is 0.47 eV, and direct."]}, "run_times": {"this_calculation": ["r²SCAN single point, 4 runs (2 atoms): from 1 s (5×5×5 k-mesh) to 10 s (6×6×6 k-mesh, spin-polarised) on 4 vCPUs (Intel Xeon), summing to 19 s.", "r²SCAN relaxation (2 atoms, 7×7×7 k-mesh, 4 steps): 8 s on 4 vCPUs (Intel Xeon).", "r²SCANh relaxation (2 atoms, 5×5×5 k-mesh, 4 steps): 12 s on 16 vCPUs (Intel Xeon).", "r²SCAN single point with band energies, 2 runs (2 atoms, 7×7×7 k-mesh): 2 s (bands at 9 k-points) and 3 s (bands at 83 k-points) on 4 vCPUs (Intel Xeon).", "r²SCANh single point (2 atoms, 7×7×7 k-mesh): 6 s on 16 vCPUs (Intel Xeon).", "r²SCANh single point with band energies (2 atoms, 7×7×7 k-mesh, bands at 4 k-points): 15 s on 16 vCPUs (Intel Xeon).", "Together these used 11 vCPU-minutes."]}}